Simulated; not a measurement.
{"formula": "Sr2PtP2", "space_group": "C2/m", "property": "plasma frequency and Fermi velocity", "method": {"name": "r²SCAN", "program": "The DFT code and BoltzTraP2 26.3.1", "known_error": "In our tests on 28 metals, its plasma frequencies missed the measured ones by 13% in the median and were mostly too high, most of all in the magnets Fe and FeSn, at 1.7 and 2.6 times the measured."}, "notes": ["BoltzTraP2 interpolated the bands from 663 irreducible k-points. The sums over the Fermi surface are at 300 K, without spin–orbit coupling. The plasma frequency is Drude's, unscreened. All electrons are taken to have one mean free path λ, which isn't calculated. Correlations that make electrons heavier are left out."], "values": {"plasma_frequency_eV": 2.71, "rms_fermi_velocity_1e5_m_per_s": 4.89, "resistivity_times_mean_free_path_1e-16_ohm_m2": 35.8, "lowest_plasma_frequency_eV": 0.8, "highest_plasma_frequency_eV": 4.35, "resistivity_times_mean_free_path_along_best_axis_1e-16_ohm_m2": 14.9, "resistivity_times_mean_free_path_along_worst_axis_1e-16_ohm_m2": 324}, "structure": {"cell": {"a": 11.399, "b": 4.088, "c": 10.798, "beta": 108.96}, "sites": [["Sr", "4i", 0.0876, 0, 0.4028], ["Sr", "4i", 0.2986, 0, 0.8563], ["Pt", "4i", 0.4305, 0, 0.1748], ["P", "4i", 0.0363, 0, 0.9141], ["P", "4i", 0.3458, 0, 0.3523]], "relaxed_in": "r²SCAN", "starting_structure": "a calculated one from the Alexandria database"}, "ground_state": {"method": "r²SCAN", "program": "dft", "energy_above_hull_meV_per_atom": 48, "magnetic_order": "none"}, "notes_on_the_results": {"notes": ["The plasma frequency is 4.35 eV along b, 1.54 at 9° from a and 0.80 at 9° from the normal to the ab plane, with a root mean square of 2.71. On their own k-mesh, these sums have 0.28 states per eV and atom at the Fermi level.", "The resistivity times λ is 14.9 × 10⁻¹⁶ Ω m² along b, 74.7 at 6° from a and 324 at 6° from the normal to the ab plane, with a harmonic mean of 35.8."]}, "run_times": {"this_property": ["r²SCAN single point with band energies, 5 runs (10 atoms, 180 k-points): from 11 s (bands at 257 k-points) to 22 s (bands at 663 k-points) on 16 vCPUs (AMD EPYC), summing to 79 s.", "BoltzTraP2, band interpolation and Boltzmann transport, 3 runs (10 atoms, 4 bands): from 3 s (112 irreducible k-points) to 4 s (663 irreducible k-points) on 4 vCPUs (AMD EPYC), summing to 10 s.", "Together these used 22 vCPU-minutes."]}}